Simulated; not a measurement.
{"formula": "La2PoO2", "space_group": "I4/mmm", "property": "relaxed structure and formation energy", "method": {"name": "r²SCAN", "program": "our DFT code", "known_error": "On oxides and halides in our tests, it missed measured formation enthalpies by 0.07 eV per atom and volumes by 1% on average."}, "notes": ["A learned potential took the relaxation's first steps, and DFT finished it. No distortion of lower symmetry was looked for, except any that an order of spins or orbitals brings, so the crystal may be unstable against one.", "The values with spin–orbit coupling rest on a further run, with no atom moved. All the others leave it out. In our tests on six compounds, our DFT code and VASP differed by 0.01 eV per atom on average in the coupling's effect on the formation energy.", "The hull is built from a list of measured and predicted phases of these elements, in the same method. Most of those were relaxed by a learned potential and then loosely by DFT, which in a few left the potential's cell as it was.", "Without spin–orbit coupling, which lowers free atoms of Tl, Pb, Bi and Po, the cohesive energy is too high.", "The density takes Po's mass number as 209.", "Our list of phases has no other structure of this formula, so none was compared.", "Nearly all the compounds of Po from which the hull is built are copies of like elements' compounds, so a missing competing phase is likelier than usual.", "Polonium has no stable isotope, so this crystal is radioactive.", "Without spin–orbit coupling, the gap in r²SCAN of a compound of Pb, Bi or Po can be far wider than the real one, as it is in PbTe and Bi₂Te₃.", "With spin–orbit coupling a gap in r²SCAN is usually too narrow, so it needn't be nearer the real one than the gap without."], "structure": {"cell": {"a": 4.171, "c": 13.321}, "sites": [["La", "4e", 0, 0, 0.3384], ["Po", "2a", 0, 0, 0], ["O", "4d", 0, 0.5, 0.25]], "relaxed_in": "r²SCAN", "before_relaxation": {"source": "a guess, made by putting other elements into another crystal's structure, with its cell estimated from like compounds, by learned potentials and a fit to DFT's volumes", "space_group": "I4/mmm", "cell": {"a": 4.14, "c": 13.365}, "sites": [["La", "4e", 0, 0, 0.3384], ["Po", "2a", 0, 0, 0], ["O", "4d", 0, 0.5, 0.25]]}}, "values": {"formation_energy_eV_per_atom": -3.203, "energy_above_hull_meV_per_atom": 0, "cohesive_energy_eV_per_atom": 6.35, "band_gap_eV": 2.08, "gap_is_direct": false, "least_direct_gap_eV": 2.32, "density_g_per_cm3": 7.44, "volume_Å3_per_atom": 23.17, "magnetic_order": "none", "formation_energy_with_spin_orbit_eV_per_atom": -3.16, "band_gap_with_spin_orbit_eV": 1.53, "least_direct_gap_with_spin_orbit_eV": 1.66, "dimensions_of_bonding": 3, "is_polar": false, "nearest_neighbours_Å": {"La–O": 2.39, "La–Po": 3.65}, "neighbours": {"La": "4 O at 2.39 Å, 4 Po at 3.65 Å and 4 La at 3.77 Å", "Po": "8 La at 3.65 Å", "O": "4 La at 2.39 Å"}, "lowest_mixture_of_other_formulas": [{"formula": "La2O3", "space_group": "P-3m1", "share_of_atoms": 0.667, "formation_energy_eV_per_atom": -3.683, "structure_is_from": "the Materials Project"}, {"formula": "La2Po3", "space_group": "Pnma", "share_of_atoms": 0.333, "formation_energy_eV_per_atom": -1.57, "structure_is_by_analogy": true}], "energy_above_that_mixture_meV_per_atom": -225}, "notes_on_the_results": {"notes": ["Through its 4 O, La shares edges with 4 La, and corners with 4 La (La–O–La 121°). That count leaves out Po.", "The formation energy is relative to double hcp La, simple cubic Po and O₂ molecules.", "The relaxed crystal is itself among the listed phases, one built by analogy with a form of La₂O₂Te.", "No moments survive from a start with parallel spins.", "The band gap is indirect, from a point near k = (0.33, 0, 0) to a point near k = (0.4, 0.4, 1). The least direct gap lies at Γ. Here k is in the reciprocal axes of the conventional cell."]}, "run_times": {"relaxation_and_ground_state": ["The learned potential PET-MAD, first guess at the structure, which DFT may not use (5 atoms): 8 s on 4 vCPUs (AMD EPYC).", "Our DFT code, r²SCAN single point, 3 runs (5 atoms): from 4 s (75 k-points) to 16 s (72 k-points, spin-polarised) on 4 vCPUs (Intel Xeon), summing to 28 s.", "Our DFT code, r²SCAN relaxation (5 atoms, 72 k-points, 8 steps): 31 s on 4 vCPUs (Intel Xeon).", "Our DFT code, r²SCAN single point with band energies, 2 runs (5 atoms, 72 k-points): 7 s (bands at 26 k-points) and 10 s (bands at 62 k-points) on 4 vCPUs (Intel Xeon).", "Our DFT code, r²SCAN+SOC single point with band energies (5 atoms, 75 k-points, bands at 9 k-points): 22 s on 4 vCPUs (Intel Xeon).", "Our DFT code, r²SCAN+SOC single point with band energies (5 atoms, 75 k-points, with a search for the band edges over many further k-points): 42 s on 16 vCPUs (Intel Xeon).", "Together these used 18 vCPU-minutes."]}}